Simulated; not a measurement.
{"formula": "AlCrGeO6", "space_group": "P4_2nm", "property": "band gap", "method": {"name": "HSE06, without phonons or spin–orbit coupling", "program": "dft", "known_error": "In our tests on 44 magnetic insulators of 3d metals, HSE06 missed the measured gap, mostly an edge of absorption, by 0.7 eV on average, and was usually too wide."}, "notes": ["Those differ slightly, which adds to the error of any difference between the runs, and can by itself fail a check.", "The least direct gap is taken within one spin.", "HSE06 can hold up moments and open a false gap in a compound that is really a metal, as many with one d electron or a mixed valence are.", "The remaining notes are on the crystal's structure and ground state.", "r²SCAN+U can choose the wrong magnetic order, or give one to a crystal that really has none."], "caution": "The crystal's structure or ground state is in some doubt; see the notes after the results.", "values": {"band_gap_eV": 0.71, "gap_type": "indirect", "valence_top_at": "Γ", "conduction_bottom_at": "M", "least_direct_gap_eV": 1.01, "least_direct_gap_at": "Γ", "sizes_of_the_largest_moments_within_atomic_spheres_μB": {"Cr": 1.13}}, "structure": {"cell": {"a": 4.382, "c": 8.584}, "sites": [["Al", "2a", 0, 0, 0], ["Cr", "2a", 0, 0, 0.3327], ["Ge", "2a", 0, 0, 0.6671], ["O", "4c", 0.1957, 0.1957, 0.1671], ["O", "4c", 0.195, 0.195, 0.4989], ["O", "4c", 0.1992, 0.1992, 0.8329]], "relaxed_in": "r²SCAN+U (U = 1 eV on Cr)", "starting_structure": "a calculated one from the Alexandria database"}, "ground_state": {"method": "r²SCAN+U", "program": "dft", "energy_above_hull_meV_per_atom": 76, "band_gap_eV": 0.0, "magnetic_order": "ferromagnetic"}, "notes_on_the_results": {"notes": ["Both edges belong to the majority spin.", "The structure was relaxed as a metal's, since r²SCAN+U leaves it no gap.", "The remaining notes are on the crystal's structure and ground state.", "The crystal comes out as a metal with its U, which suits insulators: a U favours moments, and an order of charges or orbitals that would open a gap can be missed."]}, "run_times": {"this_property": ["HSE06 single point with band energies, 2 runs (18 atoms, 108 k-points, bands at 3 k-points, spin-polarised): 68 to 91 s each on 16 vCPUs (AMD EPYC).", "PBEsol+U single point, 5 runs (18 atoms, 18 k-points, spin-polarised): 13 to 17 s each on 4 vCPUs (AMD EPYC), summing to 71 s.", "PBEsol+U search for the lowest filling of the orbitals (18 atoms, 18 k-points, spin-polarised, light settings): 2.9 min on 4 vCPUs (AMD EPYC).", "PBEsol+U single point (18 atoms, 18 k-points, spin-polarised): 14 s on 4 vCPUs (AMD EPYC).", "HSE06 single point with band energies (18 atoms, 108 k-points, bands at 3 k-points, spin-polarised): 3.9 min on 16 vCPUs (AMD EPYC).", "Together these used 2.0 vCPU-hours."]}}